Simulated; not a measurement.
{"formula": "NaTa(AsO4)2", "space_group": "C2/m", "property": "orbital make-up of the electronic states", "method": {"name": "r²SCAN, with Löwdin's projections of the states", "program": "our DFT code", "known_error": "In our tests on 61 crystals, our DFT code and VASP agreed within 0.05 eV on a centre and 1 point on a share nine times in ten, but another choice of orbitals often changes a share by 10 to 60% of itself, and typically moves a centre by 0.1 eV, or by 0.3 for an early metal's d and 0.7 for a metal's p."}, "notes": ["Our DFT code projects the states on free atoms' orbitals, made orthogonal by Löwdin's method, and our own script averages over energy, so counts and shares are approximate.", "A shell's centre is the mean energy of the middle 80% of its filled states, over all its element's atoms, and its marks are the means around their 10% and 90% points. Its count includes its share of the bonds, so a formally empty shell has one too.", "What a shell has below the lowest energy that is counted, as in the 2s bands of N, O and F, is left out, so its count can be short.", "Energies are from the valence-band top, and states are counted down to −12 eV, or −17 for As 4s. A shell may have gaps between its marks, so its centre is a mean and needn't be a level. Weight in a distant band can pull a mark far out, and the centre too.", "The shares of the highest filled and the lowest empty state are means over any states that are degenerate with them. Those within 0.3 eV can differ, since a flatter band nearby can outweigh that state.", "The rest of the states lies in shells that aren't named, such as most elements' outer s, or in no orbital, as between the atoms. Most metals' empty p shells aren't projected on, so their neighbours' counts and shares take in part of that weight.", "These states are calculated without spin–orbit coupling, which would split Ta 5d.", "The remaining notes are on the crystal's structure and ground state.", "The gap in r²SCAN is typically 20 to 30% too narrow, by our tests."], "values": {"filled_shells": {"Ta 5d": {"electrons_per_atom": 2.3, "centre_eV": -4.81, "lower_mark_eV": -8.1, "upper_mark_eV": -2.6}, "As 4s": {"electrons_per_atom": 0.5, "centre_eV": -9.06, "lower_mark_eV": -9.6, "upper_mark_eV": -5.8}, "As 4p": {"electrons_per_atom": 1.2, "centre_eV": -5.12, "lower_mark_eV": -7.0, "upper_mark_eV": -1.9}, "O 2p": {"electrons_per_atom": 4.9, "centre_eV": -2.94, "lower_mark_eV": -6.6, "upper_mark_eV": -0.8}}, "shares_within_0.3_eV_of_the_valence_band_top_percent": {"O 2p": 94, "As 4p": 3, "Ta 5d": 1, "the rest": 2}, "shares_within_0.3_eV_of_the_conduction_band_bottom_percent": {"Ta 5d": 60, "O 2p": 14, "As 4s": 14, "As 4p": 2, "the rest": 9}, "shares_of_the_highest_filled_state_percent": {"O 2p": 95, "As 4p": 2, "the rest": 2}, "shares_of_the_lowest_empty_state_percent": {"Ta 5d": 59, "As 4s": 16, "O 2p": 13, "As 4p": 2, "the rest": 10}}, "structure": {"cell": {"a": 8.45, "b": 5.517, "c": 7.188, "beta": 90.16}, "sites": [["Na", "2a", 0, 0, 0], ["Ta", "2c", 0, 0, 0.5], ["As", "4i", 0.3544, 0, 0.2624], ["O", "4i", 0.225, 0, 0.445], ["O", "4i", 0.2775, 0, 0.0563], ["O", "8j", 0.0291, 0.251, 0.6956]], "relaxed_in": "r²SCAN", "starting_structure": "a calculated one, made by putting other elements into a structure from the Materials Project or the Crystallography Open Database and relaxing it with the learned potential PET-OMat"}, "ground_state": {"method": "r²SCAN", "program": "our DFT code", "energy_above_hull_meV_per_atom": 36, "magnetic_order": "none"}, "run_times": {"this_property": ["Our DFT code, r²SCAN single point with density of states (12 atoms, 144 k-points, 1,152-point k-mesh for the density of states): 24 s on 16 vCPUs (Intel Xeon)."]}}